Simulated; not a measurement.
{"series": "A molecule breaks one of a surface atom's bonds (the etchant: X₂; the proton's relay: none; the surface: Si(111), with one H on each top Si atom; the site: 1; the bond: to *Si (a back bond); the atom's end groups: X₃; the atom's bonds to the solid: 1; the added atom: Si)", "what_changes": "the halogen X", "about": "These values are gathered from the members' own records, and the series may have further members that aren't given here. A pair of members is compared in the methods that have both. The methods disagree on it if two put it in opposite orders, each by more than any stated margin, and it's otherwise too close to tell if one is within that margin. Signs are counted likewise. A percentage is null where the mean size is within the margin. Agreement between methods doesn't show that they're right.", "quantities": [{"quantity": "the barrier from the lowest earlier minimum on the surface to the saddle, in eV", "methods_and_checks": [{"for": ["F"], "about": "Plane-wave PAW DFT on slabs in the DFT code, with no zero-point terms. A learned potential proposed the structures, r²SCAN+rVV10 converged them, and any other method is a single point on those. Where 17 saddles from the same search were set against experiments, mostly for small molecules on silicon and metals, r²SCAN+rVV10's energy from the gas was off by 0.38 eV on average (70% of their mean size), and too low in 16. Against seven measured activation energies of eliminations from silanes, halodisilanes and germanes in the gas, r²SCAN+rVV10 with zero-point terms was off by 0.18 eV on average (8%), and missed our mark on the changes between like reactions (0.28 eV off, or about 100% of their mean size). On those molecules ωB97M-V (7%) and CCSD(T) (5%) met our marks. The highest step of one atom's removal didn't predict the measured activation energies of eight whole etches of Si and SiO₂, and missed our mark. Three of those, all by halogens or their atoms, had a stage for which no path to a stable product was found, and the other five were off by 0.8 eV on average (about 80%). RPBE has no dispersion term, so can put a state that dispersion binds, as it does a large adsorbed molecule, far too high. The methods' agreement is therefore also counted without it."}, {"for": ["Cl", "Br"], "about": "Plane-wave PAW DFT on slabs in the DFT code, with no zero-point terms. A learned potential proposed the structures, r²SCAN+rVV10 converged them, and any other method is a single point on those. Where 17 saddles from the same search were set against experiments, mostly for small molecules on silicon and metals, r²SCAN+rVV10's energy from the gas was off by 0.38 eV on average (70% of their mean size), and too low in 16. Against seven measured activation energies of eliminations from silanes, halodisilanes and germanes in the gas, r²SCAN+rVV10 with zero-point terms was off by 0.18 eV on average (8%), and missed our mark on the changes between like reactions (0.28 eV off, or about 100% of their mean size). On those molecules ωB97M-V (7%) and CCSD(T) (5%) met our marks. The highest step of one atom's removal didn't predict the measured activation energies of eight whole etches of Si and SiO₂, and missed our mark. Three of those, all by halogens or their atoms, had a stage for which no path to a stable product was found, and the other five were off by 0.8 eV on average (about 80%). RPBE has no dispersion term, so can put a state that dispersion binds, as it does a large adsorbed molecule, far too high. The methods' agreement is therefore also counted without it. A value “on a cluster” is a hybrid's on the slab, corrected to the named method on a cluster that is cut from it, and so isn't independent of that hybrid's."}], "members": [{"member": "F", "note": "No path was found. A search for the etchant's first reaction there has a record of its own."}, {"member": "Cl", "note": "Its own record lists a doubt.", "r²SCAN+rVV10": 1.14, "CCSD(T) on a cluster": 1.61, "HSE06-D3(BJ)": 1.36, "rev-vdW-DF2": 1.02, "RPBE": 1.14, "ωB97M-V on a cluster": 1.69}, {"member": "Br", "note": "Its own record lists a doubt.", "r²SCAN+rVV10": 1.43, "HSE06-D3(BJ)": 1.58, "rev-vdW-DF2": 1.3, "RPBE": 1.25, "ωB97M-V on a cluster": 1.95}], "agreement": {"margin": 0.03, "all methods but CCSD(T) on a cluster and RPBE and ωB97M-V on a cluster": {"on_each_member's_sign": {"agree": 2, "disagree": 0}, "on_each_pair's_order": {"agree": 1, "disagree": 0}}, "all methods": {"on_each_member's_sign": {"agree": 2, "disagree": 0}, "on_each_pair's_order": {"agree": 1, "disagree": 0}}, "HSE06-D3(BJ) against r²SCAN+rVV10": {"on_each_member's_sign": {"agree": 2, "disagree": 0}, "on_each_pair's_order": {"agree": 1, "disagree": 0}, "mean_difference": 0.185, "mean_absolute_difference_as_percent_of_the_mean_size": 14.4, "mean_absolute_difference_in_changes_between_members_as_percent_of_their_mean_size": 24.1}, "rev-vdW-DF2 against r²SCAN+rVV10": {"on_each_member's_sign": {"agree": 2, "disagree": 0}, "on_each_pair's_order": {"agree": 1, "disagree": 0}, "mean_difference": -0.125, "mean_absolute_difference_as_percent_of_the_mean_size": 9.7, "mean_absolute_difference_in_changes_between_members_as_percent_of_their_mean_size": 3.4}, "RPBE against r²SCAN+rVV10": {"on_each_member's_sign": {"agree": 2, "disagree": 0}, "on_each_pair's_order": {"agree": 1, "disagree": 0}, "mean_difference": -0.09, "mean_absolute_difference_as_percent_of_the_mean_size": 7.0, "mean_absolute_difference_in_changes_between_members_as_percent_of_their_mean_size": 62.1}, "ωB97M-V on a cluster against r²SCAN+rVV10": {"on_each_member's_sign": {"agree": 2, "disagree": 0}, "on_each_pair's_order": {"agree": 1, "disagree": 0}, "mean_difference": 0.535, "mean_absolute_difference_as_percent_of_the_mean_size": 41.6, "mean_absolute_difference_in_changes_between_members_as_percent_of_their_mean_size": 10.3}}}, {"quantity": "the largest rise on the whole way from the reactants to the products, any desorption included, in eV", "methods_and_checks": [{"for": ["F"], "about": "Plane-wave PAW DFT on slabs in the DFT code, with no zero-point terms. A learned potential proposed the structures, r²SCAN+rVV10 converged them, and any other method is a single point on those. Where 17 saddles from the same search were set against experiments, mostly for small molecules on silicon and metals, r²SCAN+rVV10's energy from the gas was off by 0.38 eV on average (70% of their mean size), and too low in 16. Against seven measured activation energies of eliminations from silanes, halodisilanes and germanes in the gas, r²SCAN+rVV10 with zero-point terms was off by 0.18 eV on average (8%), and missed our mark on the changes between like reactions (0.28 eV off, or about 100% of their mean size). On those molecules ωB97M-V (7%) and CCSD(T) (5%) met our marks. The highest step of one atom's removal didn't predict the measured activation energies of eight whole etches of Si and SiO₂, and missed our mark. Three of those, all by halogens or their atoms, had a stage for which no path to a stable product was found, and the other five were off by 0.8 eV on average (about 80%). RPBE has no dispersion term, so can put a state that dispersion binds, as it does a large adsorbed molecule, far too high. The methods' agreement is therefore also counted without it."}, {"for": ["Cl", "Br"], "about": "Plane-wave PAW DFT on slabs in the DFT code, with no zero-point terms. A learned potential proposed the structures, r²SCAN+rVV10 converged them, and any other method is a single point on those. Where 17 saddles from the same search were set against experiments, mostly for small molecules on silicon and metals, r²SCAN+rVV10's energy from the gas was off by 0.38 eV on average (70% of their mean size), and too low in 16. Against seven measured activation energies of eliminations from silanes, halodisilanes and germanes in the gas, r²SCAN+rVV10 with zero-point terms was off by 0.18 eV on average (8%), and missed our mark on the changes between like reactions (0.28 eV off, or about 100% of their mean size). On those molecules ωB97M-V (7%) and CCSD(T) (5%) met our marks. The highest step of one atom's removal didn't predict the measured activation energies of eight whole etches of Si and SiO₂, and missed our mark. Three of those, all by halogens or their atoms, had a stage for which no path to a stable product was found, and the other five were off by 0.8 eV on average (about 80%). RPBE has no dispersion term, so can put a state that dispersion binds, as it does a large adsorbed molecule, far too high. The methods' agreement is therefore also counted without it. A value “on a cluster” is a hybrid's on the slab, corrected to the named method on a cluster that is cut from it, and so isn't independent of that hybrid's."}], "members": [{"member": "F", "note": "No path was found. A search for the etchant's first reaction there has a record of its own."}, {"member": "Cl", "note": "Its own record lists a doubt.", "r²SCAN+rVV10": 1.14, "CCSD(T) on a cluster": 1.61, "HSE06-D3(BJ)": 1.36, "rev-vdW-DF2": 1.02, "RPBE": 1.37, "ωB97M-V on a cluster": 1.69}, {"member": "Br", "note": "Its own record lists a doubt.", "r²SCAN+rVV10": 1.43, "HSE06-D3(BJ)": 1.58, "rev-vdW-DF2": 1.3, "RPBE": 1.55, "ωB97M-V on a cluster": 1.95}], "agreement": {"margin": 0.03, "all methods but CCSD(T) on a cluster and RPBE and ωB97M-V on a cluster": {"on_each_member's_sign": {"agree": 2, "disagree": 0}, "on_each_pair's_order": {"agree": 1, "disagree": 0}}, "all methods": {"on_each_member's_sign": {"agree": 2, "disagree": 0}, "on_each_pair's_order": {"agree": 1, "disagree": 0}}, "HSE06-D3(BJ) against r²SCAN+rVV10": {"on_each_member's_sign": {"agree": 2, "disagree": 0}, "on_each_pair's_order": {"agree": 1, "disagree": 0}, "mean_difference": 0.185, "mean_absolute_difference_as_percent_of_the_mean_size": 14.4, "mean_absolute_difference_in_changes_between_members_as_percent_of_their_mean_size": 24.1}, "rev-vdW-DF2 against r²SCAN+rVV10": {"on_each_member's_sign": {"agree": 2, "disagree": 0}, "on_each_pair's_order": {"agree": 1, "disagree": 0}, "mean_difference": -0.125, "mean_absolute_difference_as_percent_of_the_mean_size": 9.7, "mean_absolute_difference_in_changes_between_members_as_percent_of_their_mean_size": 3.4}, "RPBE against r²SCAN+rVV10": {"on_each_member's_sign": {"agree": 2, "disagree": 0}, "on_each_pair's_order": {"agree": 1, "disagree": 0}, "mean_difference": 0.175, "mean_absolute_difference_as_percent_of_the_mean_size": 13.6, "mean_absolute_difference_in_changes_between_members_as_percent_of_their_mean_size": 37.9}, "ωB97M-V on a cluster against r²SCAN+rVV10": {"on_each_member's_sign": {"agree": 2, "disagree": 0}, "on_each_pair's_order": {"agree": 1, "disagree": 0}, "mean_difference": 0.535, "mean_absolute_difference_as_percent_of_the_mean_size": 41.6, "mean_absolute_difference_in_changes_between_members_as_percent_of_their_mean_size": 10.3}}}, {"quantity": "the saddle's energy from the gas, in eV", "methods_and_checks": [{"for": ["F"], "about": "Plane-wave PAW DFT on slabs in the DFT code, with no zero-point terms. A learned potential proposed the structures, r²SCAN+rVV10 converged them, and any other method is a single point on those. Where 17 saddles from the same search were set against experiments, mostly for small molecules on silicon and metals, r²SCAN+rVV10's energy from the gas was off by 0.38 eV on average (70% of their mean size), and too low in 16. Against seven measured activation energies of eliminations from silanes, halodisilanes and germanes in the gas, r²SCAN+rVV10 with zero-point terms was off by 0.18 eV on average (8%), and missed our mark on the changes between like reactions (0.28 eV off, or about 100% of their mean size). On those molecules ωB97M-V (7%) and CCSD(T) (5%) met our marks. The highest step of one atom's removal didn't predict the measured activation energies of eight whole etches of Si and SiO₂, and missed our mark. Three of those, all by halogens or their atoms, had a stage for which no path to a stable product was found, and the other five were off by 0.8 eV on average (about 80%). RPBE has no dispersion term, so can put a state that dispersion binds, as it does a large adsorbed molecule, far too high. The methods' agreement is therefore also counted without it."}, {"for": ["Cl", "Br"], "about": "Plane-wave PAW DFT on slabs in the DFT code, with no zero-point terms. A learned potential proposed the structures, r²SCAN+rVV10 converged them, and any other method is a single point on those. Where 17 saddles from the same search were set against experiments, mostly for small molecules on silicon and metals, r²SCAN+rVV10's energy from the gas was off by 0.38 eV on average (70% of their mean size), and too low in 16. Against seven measured activation energies of eliminations from silanes, halodisilanes and germanes in the gas, r²SCAN+rVV10 with zero-point terms was off by 0.18 eV on average (8%), and missed our mark on the changes between like reactions (0.28 eV off, or about 100% of their mean size). On those molecules ωB97M-V (7%) and CCSD(T) (5%) met our marks. The highest step of one atom's removal didn't predict the measured activation energies of eight whole etches of Si and SiO₂, and missed our mark. Three of those, all by halogens or their atoms, had a stage for which no path to a stable product was found, and the other five were off by 0.8 eV on average (about 80%). RPBE has no dispersion term, so can put a state that dispersion binds, as it does a large adsorbed molecule, far too high. The methods' agreement is therefore also counted without it. A value “on a cluster” is a hybrid's on the slab, corrected to the named method on a cluster that is cut from it, and so isn't independent of that hybrid's."}], "members": [{"member": "F", "note": "No path was found. A search for the etchant's first reaction there has a record of its own."}, {"member": "Cl", "note": "Its own record lists a doubt.", "r²SCAN+rVV10": 0.87, "CCSD(T) on a cluster": 1.33, "HSE06-D3(BJ)": 1.07, "rev-vdW-DF2": 0.74, "RPBE": 1.37, "ωB97M-V on a cluster": 1.42}, {"member": "Br", "note": "Its own record lists a doubt.", "r²SCAN+rVV10": 1.08, "HSE06-D3(BJ)": 1.15, "rev-vdW-DF2": 0.95, "RPBE": 1.55, "ωB97M-V on a cluster": 1.55}], "agreement": {"margin": 0.03, "all methods but CCSD(T) on a cluster and RPBE and ωB97M-V on a cluster": {"on_each_member's_sign": {"agree": 2, "disagree": 0}, "on_each_pair's_order": {"agree": 1, "disagree": 0}}, "all methods": {"on_each_member's_sign": {"agree": 2, "disagree": 0}, "on_each_pair's_order": {"agree": 1, "disagree": 0}}, "HSE06-D3(BJ) against r²SCAN+rVV10": {"on_each_member's_sign": {"agree": 2, "disagree": 0}, "on_each_pair's_order": {"agree": 1, "disagree": 0}, "mean_difference": 0.135, "mean_absolute_difference_as_percent_of_the_mean_size": 13.8, "mean_absolute_difference_in_changes_between_members_as_percent_of_their_mean_size": 61.9}, "rev-vdW-DF2 against r²SCAN+rVV10": {"on_each_member's_sign": {"agree": 2, "disagree": 0}, "on_each_pair's_order": {"agree": 1, "disagree": 0}, "mean_difference": -0.13, "mean_absolute_difference_as_percent_of_the_mean_size": 13.3, "mean_absolute_difference_in_changes_between_members_as_percent_of_their_mean_size": 0.0}, "RPBE against r²SCAN+rVV10": {"on_each_member's_sign": {"agree": 2, "disagree": 0}, "on_each_pair's_order": {"agree": 1, "disagree": 0}, "mean_difference": 0.485, "mean_absolute_difference_as_percent_of_the_mean_size": 49.7, "mean_absolute_difference_in_changes_between_members_as_percent_of_their_mean_size": 14.3}, "ωB97M-V on a cluster against r²SCAN+rVV10": {"on_each_member's_sign": {"agree": 2, "disagree": 0}, "on_each_pair's_order": {"agree": 1, "disagree": 0}, "mean_difference": 0.51, "mean_absolute_difference_as_percent_of_the_mean_size": 52.3, "mean_absolute_difference_in_changes_between_members_as_percent_of_their_mean_size": 38.1}}}, {"quantity": "the reaction energy, in eV", "methods_and_checks": [{"for": ["F"], "about": "Plane-wave PAW DFT on slabs in the DFT code, with no zero-point terms. A learned potential proposed the structures, r²SCAN+rVV10 converged them, and any other method is a single point on those. Where 17 saddles from the same search were set against experiments, mostly for small molecules on silicon and metals, r²SCAN+rVV10's energy from the gas was off by 0.38 eV on average (70% of their mean size), and too low in 16. Against seven measured activation energies of eliminations from silanes, halodisilanes and germanes in the gas, r²SCAN+rVV10 with zero-point terms was off by 0.18 eV on average (8%), and missed our mark on the changes between like reactions (0.28 eV off, or about 100% of their mean size). On those molecules ωB97M-V (7%) and CCSD(T) (5%) met our marks. The highest step of one atom's removal didn't predict the measured activation energies of eight whole etches of Si and SiO₂, and missed our mark. Three of those, all by halogens or their atoms, had a stage for which no path to a stable product was found, and the other five were off by 0.8 eV on average (about 80%). RPBE has no dispersion term, so can put a state that dispersion binds, as it does a large adsorbed molecule, far too high. The methods' agreement is therefore also counted without it."}, {"for": ["Cl", "Br"], "about": "Plane-wave PAW DFT on slabs in the DFT code, with no zero-point terms. A learned potential proposed the structures, r²SCAN+rVV10 converged them, and any other method is a single point on those. Where 17 saddles from the same search were set against experiments, mostly for small molecules on silicon and metals, r²SCAN+rVV10's energy from the gas was off by 0.38 eV on average (70% of their mean size), and too low in 16. Against seven measured activation energies of eliminations from silanes, halodisilanes and germanes in the gas, r²SCAN+rVV10 with zero-point terms was off by 0.18 eV on average (8%), and missed our mark on the changes between like reactions (0.28 eV off, or about 100% of their mean size). On those molecules ωB97M-V (7%) and CCSD(T) (5%) met our marks. The highest step of one atom's removal didn't predict the measured activation energies of eight whole etches of Si and SiO₂, and missed our mark. Three of those, all by halogens or their atoms, had a stage for which no path to a stable product was found, and the other five were off by 0.8 eV on average (about 80%). RPBE has no dispersion term, so can put a state that dispersion binds, as it does a large adsorbed molecule, far too high. The methods' agreement is therefore also counted without it. A value “on a cluster” is a hybrid's on the slab, corrected to the named method on a cluster that is cut from it, and so isn't independent of that hybrid's."}], "members": [{"member": "F", "note": "Its own record lists a doubt. A search for the etchant's first reaction there has a record of its own.", "r²SCAN+rVV10": -7.91, "HSE06-D3(BJ)": -7.64, "rev-vdW-DF2": -7.5, "RPBE": -7.52, "ωB97M-V": -7.95}, {"member": "Cl", "note": "Its own record lists a doubt.", "r²SCAN+rVV10": -3.32, "CCSD(T) on a cluster": -3.15, "HSE06-D3(BJ)": -2.99, "rev-vdW-DF2": -2.99, "RPBE": -3.42, "ωB97M-V on a cluster": -3.2}, {"member": "Br", "note": "Its own record lists a doubt.", "r²SCAN+rVV10": -2.43, "HSE06-D3(BJ)": -2.1, "rev-vdW-DF2": -2.15, "RPBE": -2.64, "ωB97M-V on a cluster": -2.29}], "agreement": {"margin": 0.03, "all methods but RPBE and CCSD(T) on a cluster and ωB97M-V on a cluster": {"on_each_member's_sign": {"agree": 3, "disagree": 0}, "on_each_pair's_order": {"agree": 3, "disagree": 0}}, "all methods": {"on_each_member's_sign": {"agree": 3, "disagree": 0}, "on_each_pair's_order": {"agree": 3, "disagree": 0}}, "HSE06-D3(BJ) against r²SCAN+rVV10": {"on_each_member's_sign": {"agree": 3, "disagree": 0}, "on_each_pair's_order": {"agree": 3, "disagree": 0}, "mean_difference": 0.31, "mean_absolute_difference_as_percent_of_the_mean_size": 6.8, "mean_absolute_difference_in_changes_between_members_as_percent_of_their_mean_size": 1.1}, "rev-vdW-DF2 against r²SCAN+rVV10": {"on_each_member's_sign": {"agree": 3, "disagree": 0}, "on_each_pair's_order": {"agree": 3, "disagree": 0}, "mean_difference": 0.34, "mean_absolute_difference_as_percent_of_the_mean_size": 7.5, "mean_absolute_difference_in_changes_between_members_as_percent_of_their_mean_size": 2.4}, "RPBE against r²SCAN+rVV10": {"on_each_member's_sign": {"agree": 3, "disagree": 0}, "on_each_pair's_order": {"agree": 3, "disagree": 0}, "mean_difference": 0.0267, "mean_absolute_difference_as_percent_of_the_mean_size": 5.1, "mean_absolute_difference_in_changes_between_members_as_percent_of_their_mean_size": 10.9}, "ωB97M-V on a cluster against r²SCAN+rVV10": {"on_each_member's_sign": {"agree": 2, "disagree": 0}, "on_each_pair's_order": {"agree": 1, "disagree": 0}, "mean_difference": 0.13, "mean_absolute_difference_as_percent_of_the_mean_size": 4.5, "mean_absolute_difference_in_changes_between_members_as_percent_of_their_mean_size": 2.2}}}, {"quantity": "the adsorption energy, in eV", "methods_and_checks": ["Plane-wave PAW DFT on slabs in the DFT code, with no zero-point terms. A learned potential proposed the structures, r²SCAN+rVV10 converged them, and any other method is a single point on those. Where 17 saddles from the same search were set against experiments, mostly for small molecules on silicon and metals, r²SCAN+rVV10's energy from the gas was off by 0.38 eV on average (70% of their mean size), and too low in 16. Against seven measured activation energies of eliminations from silanes, halodisilanes and germanes in the gas, r²SCAN+rVV10 with zero-point terms was off by 0.18 eV on average (8%), and missed our mark on the changes between like reactions (0.28 eV off, or about 100% of their mean size). On those molecules ωB97M-V (7%) and CCSD(T) (5%) met our marks. The highest step of one atom's removal didn't predict the measured activation energies of eight whole etches of Si and SiO₂, and missed our mark. Three of those, all by halogens or their atoms, had a stage for which no path to a stable product was found, and the other five were off by 0.8 eV on average (about 80%). RPBE has no dispersion term, so can put a state that dispersion binds, as it does a large adsorbed molecule, far too high. The methods' agreement is therefore also counted without it. A value “on a cluster” is a hybrid's on the slab, corrected to the named method on a cluster that is cut from it, and so isn't independent of that hybrid's."], "members": [{"member": "Cl", "note": "Its own record lists a doubt.", "r²SCAN+rVV10": -0.27, "CCSD(T) on a cluster": -0.27, "HSE06-D3(BJ)": -0.29, "rev-vdW-DF2": -0.28, "RPBE": 0.23, "ωB97M-V on a cluster": -0.28}, {"member": "Br", "note": "Its own record lists a doubt.", "r²SCAN+rVV10": -0.35, "HSE06-D3(BJ)": -0.43, "rev-vdW-DF2": -0.35, "RPBE": 0.3, "ωB97M-V on a cluster": -0.4}], "agreement": {"margin": 0.03, "all methods but CCSD(T) on a cluster and RPBE and ωB97M-V on a cluster": {"on_each_member's_sign": {"agree": 2, "disagree": 0}, "on_each_pair's_order": {"agree": 1, "disagree": 0}}, "all methods": {"on_each_member's_sign": {"agree": 0, "disagree": 2}, "on_each_pair's_order": {"agree": 0, "disagree": 1}}, "HSE06-D3(BJ) against r²SCAN+rVV10": {"on_each_member's_sign": {"agree": 2, "disagree": 0}, "on_each_pair's_order": {"agree": 1, "disagree": 0}, "mean_difference": -0.05, "mean_absolute_difference_as_percent_of_the_mean_size": 16.1, "mean_absolute_difference_in_changes_between_members_as_percent_of_their_mean_size": 75.0}, "rev-vdW-DF2 against r²SCAN+rVV10": {"on_each_member's_sign": {"agree": 2, "disagree": 0}, "on_each_pair's_order": {"agree": 1, "disagree": 0}, "mean_difference": -0.005, "mean_absolute_difference_as_percent_of_the_mean_size": 1.6, "mean_absolute_difference_in_changes_between_members_as_percent_of_their_mean_size": 12.5}, "RPBE against r²SCAN+rVV10": {"on_each_member's_sign": {"agree": 0, "disagree": 2}, "on_each_pair's_order": {"agree": 0, "disagree": 1}, "mean_difference": 0.575, "mean_absolute_difference_as_percent_of_the_mean_size": 185.5, "mean_absolute_difference_in_changes_between_members_as_percent_of_their_mean_size": 187.5}, "ωB97M-V on a cluster against r²SCAN+rVV10": {"on_each_member's_sign": {"agree": 2, "disagree": 0}, "on_each_pair's_order": {"agree": 1, "disagree": 0}, "mean_difference": -0.03, "mean_absolute_difference_as_percent_of_the_mean_size": 9.7, "mean_absolute_difference_in_changes_between_members_as_percent_of_their_mean_size": 50.0}}}]}